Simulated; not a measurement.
{"formula": "K2Ni3F8", "space_group": "C2/m", "property": "lattice thermal conductivity", "of": {"temperature_K": 300}, "method": {"name": "the phonons' Boltzmann equation with three-phonon, four-phonon and isotope scattering but none by spins, and wave-like tunnelling between branches, on forces from r²SCAN+U", "program": "The DFT code, phono3py 4.13 and FourPhonon 1.3, with our own scripts for the force constants", "known_error": "In our test of r²SCAN near 300 K on 44 crystals that are bonded in three dimensions, it lay typically 13% above single crystals' measured values and 50% above polycrystals', and one in ten was off by a factor of 2. None of those was a metal or a magnet, or held hydrogen."}, "notes": ["The crystal is taken as perfectly ordered, and any mixing of its elements on one kind of site, as in a solid solution, would usually lower the conductivity, and greatly if their masses differ widely.", "The conductivity is a mean over directions, for the perfect lattice as it is at 0 K, whether or not that survives to this temperature.", "The force constants were fitted to the forces in 108 randomly displaced supercells, with Born charges found by perturbation theory with PBEsol+U, on the crystal as relaxed in that, with a U of 6.2 eV on Ni.", "The forces are those of the ferromagnetic state that was calculated, at 0 K. Heat that the spins carry is left out, and so is their scattering of phonons. That scattering would lower the lattice's part, above all where the spins are disordered. In our test at 300 K, MnF₂, MnO and MnTe, and NiO and Fe₂O₃ with a U, came out at 0.7 to 1.4 times their measured conductivities, but Cr₂O₃ at 3.4 times.", "The strongest bonds set the cubic forces' share, which says little of a loosely held atom.", "The carriers' medians are weighted by the heat that each mode carries, and that of the free path needn't be the product of the other two. These medians follow whichever modes still carry the heat, so more scattering can raise them.", "Branches are counted from the lowest at each wavevector.", "The phonons' mesh has 810 wavevectors, and a listed mode's share of the heat is that of all its equivalent wavevectors together. The modes nearest Γ also stand for the longer waves that the mesh misses, so their shares, and those of the lowest frequencies, depend on the mesh.", "Tunnelling between branches is in the conductivity, and is left out of the shares of the heat and of the medians.", "An element's sites are numbered in the order in which the structure lists them.", "The heat capacity and the diffusivity too are the vibrations' alone.", "Wavevectors q are in the reciprocal axes of the conventional cell.", "The remaining notes are on the crystal's structure and ground state.", "In our tests on five chlorides and bromides, the gap in r²SCAN with a U was up to 1.5 eV too narrow. We have tested no fluoride, whose gap may be several eV too narrow.", "r²SCAN+U can choose the wrong magnetic order, or give one to a crystal that really has none."], "caution": "The crystal's structure or ground state is in some doubt; see the notes after the results.", "values": {"conductivity_W_per_m_K": 3.2, "conductivity_by_axis_W_per_m_K": {"a": 2.3, "b": 3.5, "c": 3.8}, "principal_conductivities_W_per_m_K": [2.2, 3.5, 3.9], "isotopically_pure_conductivity_W_per_m_K": 3.2, "conductivity_in_100_nm_grains_W_per_m_K": 2.4, "conductivity_by_axis_within_one_100_nm_grain_W_per_m_K": {"a": 1.7, "b": 2.6, "c": 2.9}, "frequency_below_which_heat_is_carried_in_100_nm_grains_cm-1": {"50%": 60, "90%": 157}, "percent_of_heat_by_the_lowest_three_branches_in_100_nm_grains": 70, "lattice_thermal_diffusivity_mm2_per_s": 1.3, "isochoric_heat_capacity_MJ_per_m3_K": 2.43, "heat_carriers": {"median_free_path_nm": 23, "median_speed_km_per_s": 2.3, "median_lifetime_ps": 8.1, "percent_of_heat_capacity_that_carries_half_the_heat": 0.87}, "frequency_below_which_heat_is_carried_cm-1": {"50%": 48, "90%": 134}, "percent_of_heat_by_frequency_cm-1": {"0 to 20": 10, "20 to 40": 30, "40 to 60": 22, "60 to 80": 13, "80 to 100": 8, "100 to 120": 5, "120 to 140": 3, "140 to 160": 2, "160 to 180": 2, "180 to 200": 1, "over 200": 4}, "percent_of_heat_by_branch": {"1": 24, "2": 27, "3": 27, "4": 5, "5": 3, "6": 2, "7 to 39": 13}, "modes_that_carry_the_most_heat": [{"branch": 3, "at": "q = (0, 1/9, 0)", "equivalent_wavevectors": 2, "frequency_cm-1": 29, "speed_km_per_s": 4.8, "lifetime_ps": 46, "percent_of_heat": 3.3}, {"branch": 3, "at": "q = (0, 1/9, 1/9)", "equivalent_wavevectors": 4, "frequency_cm-1": 47, "speed_km_per_s": 4.8, "lifetime_ps": 16, "percent_of_heat": 2.2}, {"branch": 3, "at": "q = (0, 0, 1/9)", "equivalent_wavevectors": 2, "frequency_cm-1": 37, "speed_km_per_s": 4.8, "lifetime_ps": 22, "percent_of_heat": 1.9}, {"branch": 3, "at": "q = (1/5, 0, 0)", "equivalent_wavevectors": 2, "frequency_cm-1": 26, "speed_km_per_s": 4.5, "lifetime_ps": 33, "percent_of_heat": 1.9}, {"branch": 3, "at": "q = (1/5, 1/9, −1/9)", "equivalent_wavevectors": 4, "frequency_cm-1": 46, "speed_km_per_s": 4.7, "lifetime_ps": 14, "percent_of_heat": 1.9}, {"branch": 3, "at": "q = (1/5, 1/9, 0)", "equivalent_wavevectors": 4, "frequency_cm-1": 36, "speed_km_per_s": 4.4, "lifetime_ps": 17, "percent_of_heat": 1.8}, {"branch": 1, "at": "q = (1/5, 0, −1/9)", "equivalent_wavevectors": 2, "frequency_cm-1": 17, "speed_km_per_s": 2.3, "lifetime_ps": 89, "percent_of_heat": 1.8}, {"branch": 2, "at": "q = (0, 1/9, 0)", "equivalent_wavevectors": 2, "frequency_cm-1": 16, "speed_km_per_s": 2.6, "lifetime_ps": 82, "percent_of_heat": 1.7}], "heat_capacity_weighted_anharmonic_linewidth_percent_of_frequency": 2.8, "cubic_forces_at_classical_thermal_displacements_percent_of_harmonic": 24, "four_phonon_percent_of_heat_carrying_phonons_scattering": 9, "tunnelling_percent_of_conductivity": 9}, "structure": {"cell": {"a": 12.379, "b": 6.194, "c": 5.303, "beta": 108.67}, "sites": [["K", "4i", 0.2735, 0, 0.829], ["Ni", "2a", 0, 0, 0], ["Ni", "4h", 0, 0.2564, 0.5], ["F", "4i", 0.0895, 0, 0.4016], ["F", "4i", 0.4017, 0, 0.54], ["F", "8j", 0.0913, 0.2206, 0.8832]], "relaxed_in": "r²SCAN+U (U = 2.4 eV on Ni)", "starting_structure": "a calculated one from the Alexandria database"}, "ground_state": {"method": "r²SCAN+U", "program": "dft", "energy_above_hull_meV_per_atom": 59, "magnetic_order": "ferromagnetic", "kind_of_order_is_decided_in_this_method": false}, "notes_on_the_results": {"notes": ["The direction of the lowest principal value lies 7° from the normal to b and c.", "The conductivity would be 9% higher without four-phonon scattering, and unchanged in the relaxation-time approximation.", "Our own correction for the longest sound waves, which phono3py's mesh samples poorly, gives 12% of the conductivity.", "The grains' walls are taken to scatter every phonon. The conductivity in grains includes 0.31 W/(m K) of tunnelling, which was calculated again with the walls' scattering added to the modes' widths. The values by axis within one grain include tunnelling.", "Tunnelling isn't calculated again for the mean values without four-phonon scattering and with one isotope of each element, but is held at 0.30 W/(m K).", "By the fitted force constants, the lowest optical mode at Γ is 103 cm⁻¹, with 36% of its kinetic energy on K, 35% on F (28% on F3) and 29% on Ni (29% on Ni2); and the lowest mode of the waves that double the cell, at the zone-boundary point q = (1, 0, 0), is 41 cm⁻¹, moving the atoms mostly along b, with 55% of its kinetic energy on Ni (40% on Ni2 and 15% on Ni1) and 41% on F (15% on F3 and 13% on F2). A mode can be low because its atoms are heavy, so these shares needn't show which atom is held most loosely.", "A separate calculation of its harmonic spectrum, by frozen waves, found no imaginary mode at its own wavevectors.", "The remaining notes are on the crystal's structure and ground state.", "The magnetic order is undecided, since the lowest states are too close to rank with confidence."]}, "run_times": {"this_property": ["Drawing of randomly displaced supercells: 2 s on 4 vCPUs (Intel Xeon).", "r²SCAN+U single point, 108 runs (spin-polarised): from 6 s (39 atoms, 6 k-points) to 67 s (65 atoms, 6 k-points) on 16 vCPUs, summing to 36 min.", "r²SCAN+U single point, 4 runs (spin-polarised): from 34 s to 46 s (both of those: 39 atoms, 4 k-points) on 4 vCPUs (Intel Xeon), summing to 2.8 min.", "PBEsol+U single point, 2 runs (13 atoms, spin-polarised): 12 s (48 k-points) and 49 s (192 k-points) on 4 vCPUs (Intel Xeon).", "PBEsol+U relaxation (13 atoms, 48 k-points, spin-polarised, 4 steps): 7 s on 16 vCPUs (AMD EPYC).", "PBEsol+U single point with band energies, 2 runs (13 atoms, 192 k-points, spin-polarised): 13 s (bands at 19 k-points) and 28 s (bands at 109 k-points) on 16 vCPUs.", "PBEsol+U DFPT permittivity and Born charges with their ground state (13 atoms, 48 k-points, further k-points of its own for the field's response, spin-polarised): 25 s on 16 vCPUs (AMD EPYC).", "phono3py and FourPhonon, phonon Boltzmann transport with three-phonon scattering and randomly sampled four-phonon processes, after a fit of force constants to given forces (13 atoms, 810 three-phonon q-points): 25 min on 16 vCPUs (AMD EPYC).", "Together these used 17 vCPU-hours."]}}